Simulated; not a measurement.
{"formula": "C15H9NO3", "space_group": "P2_1", "property": "spin–orbit splittings at the band edges", "method": {"name": "r²SCAN with spin–orbit coupling", "program": "dft", "known_error": "In our tests on 11 semiconductors with no atom heavier than tellurium, r²SCAN's split-off energies were typically 5% under the measured ones (in Carrier and Wei, arXiv:cond-mat/0403409), while its gaps are usually too narrow, and its spin splittings have had only one test against measurement (Sakano et al., arXiv:1205.3005)."}, "notes": ["The bands, and so the gap, were made self-consistent with spin–orbit coupling, with no atom moved.", "Coordinates of k are in the reciprocal axes of the conventional cell."], "caution": "The crystal's structure or ground state is in some doubt; see the notes after the results.", "structure": {"cell": {"a": 7.385, "b": 7.084, "c": 10.882, "beta": 98.04}, "sites": [["C", "2a", 0.0692, 0, 0.2563], ["C", "2a", 0.1021, 0.1229, 0.3563], ["C", "2a", 0.1092, 0.0446, 0.1387], ["C", "2a", 0.1771, 0.2977, 0.3376], ["C", "2a", 0.1855, 0.2192, 0.1216], ["C", "2a", 0.2196, 0.3463, 0.2205], ["C", "2a", 0.2997, 0.5358, 0.2034], ["C", "2a", 0.3015, 0.8338, 0.7958], ["C", "2a", 0.2992, 0.8659, 0.67], ["C", "2a", 0.3287, 0.5835, 0.0797], ["C", "2a", 0.3435, 0.6188, 0.9723], ["C", "2a", 0.3525, 0.6559, 0.846], ["C", "2a", 0.3498, 0.7232, 0.5936], ["C", "2a", 0.406, 0.5128, 0.7691], ["C", "2a", 0.4051, 0.548, 0.6438], ["H", "2a", 0.0653, 0.083, 0.4453], ["H", "2a", 0.081, 0.9441, 0.0636], ["H", "2a", 0.2011, 0.399, 0.4127], ["H", "2a", 0.2187, 0.2577, 0.0311], ["H", "2a", 0.2602, 0.944, 0.8548], ["H", "2a", 0.2564, 1.0028, 0.6322], ["H", "2a", 0.3447, 0.7463, 0.4948], ["H", "2a", 0.4483, 0.3764, 0.808], ["H", "2a", 0.4475, 0.4373, 0.5853], ["O", "2a", 0.0313, 0.2712, 0.6187], ["O", "2a", 0.0678, 0.2217, 0.8169], ["O", "2a", 0.3361, 0.6469, 0.2898], ["N", "2a", 0.0154, 0.3181, 0.7249]], "relaxed_in": "r²SCAN+rVV10", "starting_structure": "a measured one from the Crystallography Open Database"}, "values": {"r²SCAN_gap_without_the_coupling_eV": 1.99, "r²SCAN_gap_with_the_coupling_eV": 1.99, "valence_top_at": "zone-boundary point k = (0, 0, 0.5)", "conduction_bottom_at": "zone-boundary point k = (0, 0, 0.5)", "valence_spin_splitting_meV": 0, "valence_spin_splitting_coefficient_α_eV_Å": "under 0.05", "conduction_spin_splitting_meV": 0, "conduction_spin_splitting_coefficient_α_eV_Å": "under 0.05"}, "ground_state": {"method": "r²SCAN+rVV10", "program": "dft", "energy_above_hull_meV_per_atom": 409, "magnetic_order": "none"}, "notes_on_the_results": {"notes": ["Without the coupling, neither edge is a threefold level that lies clear of the other bands, so no split-off energy is given.", "Spins at the valence edge: the band's two branches lie within 1 meV of each other. Near the zone-boundary point k = (0, 0, 0.5) they have no splitting that is linear in k, or one with a coefficient under 0.05 eV Å.", "Spins at the conduction edge: the band's two branches lie within 1 meV of each other. Near the zone-boundary point k = (0, 0, 0.5) they have no splitting that is linear in k, or one with a coefficient under 0.05 eV Å.", "The remaining notes are on the crystal's structure and ground state.", "Its volume ends 5% smaller than in the measured structure from which it began. The calculation leaves out thermal and zero-point expansion.", "In our tests on crystals of molecules, so narrow a gap in r²SCAN+rVV10 was typically 25 to 40% narrower than HSE06's, which may itself be too narrow."]}, "run_times": {"this_property": ["r²SCAN single point, 2 runs (56 atoms): 5 s (18 k-points) and 12 s (72 k-points) on 16 vCPUs (AMD EPYC).", "r²SCAN single point with band energies, 3 runs (56 atoms, 18 k-points): from 7 s (bands at 11 k-points) to 46 s (bands at 69 k-points) on 16 vCPUs, summing to 79 s.", "r²SCAN+SOC single point with band energies (56 atoms, 18 k-points, with a search for the band edges over many further k-points): 82 s on 16 vCPUs (AMD EPYC).", "Together these used 47 vCPU-minutes."]}}